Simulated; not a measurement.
{"series": "H₂ molecules in amorphous In–Ga–Zn oxide (In:Ga:Zn = 1:1:4)", "what_changes": "the site", "about": "These values are gathered from the members' own records, and the series may have further members that aren't given here. A pair of members is compared in the methods that have both. The methods disagree on it if two put it in opposite orders, each by more than any stated margin, and it's otherwise too close to tell if one is within that margin. Signs are counted likewise. A percentage is null where the mean size is within the margin. Agreement between methods doesn't show that they're right.", "quantities": [{"quantity": "the formation energy at charge 0, where H₂ stays whole, in eV", "methods_and_checks": ["Plane-wave PAW DFT, in periodic amorphous cells of about 72 metal atoms that a learned potential quenched and r²SCAN relaxed. r²SCAN found the structures, and the hybrids are single points there. DD-PBE0 has 1/ε∞ of exact exchange, and HISS is a double range-separated hybrid. \"HSE06, relaxed\" is no single point, but has each structure converged again in HSE06. At each charge DFT relaxed starting structures about the site, and for a full shell that stayed there a learned potential proposed more. The lowest form at the site was taken, which needn't be the lowest in the cell. Where hops were searched, it then settled, step by step, into any lower minimum that it reaches with its electrons kept, either over less than 0.2 eV or, if that minimum is no hop away, by a way no higher than its lowest hop. Values are for the settled form unless they say otherwise. Only intact H₂ was searched, and a split pair may lie lower. Its turning is treated as a harmonic vibration, which is crude in a wide void. A formation energy has the Fermi level at the conduction edge, counts O from ½O₂ and H from ½H₂ at rest, and has Kumagai and Oba's correction for a charge's images. A level (q/q′) is the Fermi level at which those charges tie. Levels are counted from the same method's conduction edge in the perfect cell, with its atoms at rest, so a negative one is in the gap and a positive one in the band. A site that has no such form, as one that traps nothing, has no value. From each method's conduction edge, 29 levels lay on average 0.57 eV higher in r²SCAN than in the RPA with G₀W₀'s edge, and 0.40 higher in HSE06 (19 and 14% of G₀W₀'s gap). DD-PBE0's and HISS's differed from the RPA's by 2 and 5% of it (root mean squares), though their gaps are 17% wider. In a larger sample r²SCAN's offset from the RPA was about 60% greater in Ga₂O₃ than in In-rich films, and HSE06's 35% (from seven and eight levels), so both probably understate a fall in levels with Ga. Shallow forms may ionise in a larger cell, and are commonest in films with little Ga. We found no measured energy of H₂ in such a film, so that is unchecked. In crystalline ZnO, r²SCAN's harmonic H–H stretch was 1.4% under the one that measured lines imply."], "members": [{"member": "cell 1, site 92", "r²SCAN": 0.02, "HSE06": 0.12, "DD-PBE0": 0.11, "HISS": 0.07, "HSE06, relaxed": 0.13}, {"member": "cell 2, site 75", "r²SCAN": 0.34, "HSE06": 0.45, "DD-PBE0": 0.42, "HISS": 0.3, "HSE06, relaxed": 0.46}, {"member": "cell 3, site 151", "r²SCAN": 0.05, "HSE06": 0.17, "DD-PBE0": 0.16, "HISS": 0.12, "HSE06, relaxed": 0.17}, {"member": "cell 4, site 113", "r²SCAN": 0.11, "HSE06": 0.25, "DD-PBE0": 0.25, "HISS": 0.24, "HSE06, relaxed": 0.26}, {"member": "cell 5, site 94", "r²SCAN": -0.04, "HSE06": 0.07, "DD-PBE0": 0.06, "HISS": 0.03, "HSE06, relaxed": 0.07}, {"member": "cell 6, site 115", "r²SCAN": 0.16, "HSE06": 0.28, "DD-PBE0": 0.27, "HISS": 0.23, "HSE06, relaxed": 0.29}], "agreement": {"margin": 0.05, "all methods": {"on_each_member's_sign": {"agree": 3, "disagree": 0, "too_close_to_tell": 3}, "on_each_pair's_order": {"agree": 12, "disagree": 0, "too_close_to_tell": 3}}, "HSE06 against r²SCAN": {"on_each_member's_sign": {"agree": 3, "disagree": 0, "too_close_to_tell": 3}, "on_each_pair's_order": {"agree": 12, "disagree": 0, "too_close_to_tell": 3}, "mean_difference": 0.117, "mean_absolute_difference_as_percent_of_the_mean_size": 97.2, "mean_absolute_difference_in_changes_between_members_as_percent_of_their_mean_size": 10.1}, "DD-PBE0 against r²SCAN": {"on_each_member's_sign": {"agree": 3, "disagree": 0, "too_close_to_tell": 3}, "on_each_pair's_order": {"agree": 12, "disagree": 0, "too_close_to_tell": 3}, "mean_difference": 0.105, "mean_absolute_difference_as_percent_of_the_mean_size": 87.5, "mean_absolute_difference_in_changes_between_members_as_percent_of_their_mean_size": 15.5}, "HISS against r²SCAN": {"on_each_member's_sign": {"agree": 3, "disagree": 0, "too_close_to_tell": 3}, "on_each_pair's_order": {"agree": 12, "disagree": 0, "too_close_to_tell": 3}, "mean_difference": 0.0583, "mean_absolute_difference_as_percent_of_the_mean_size": 59.7, "mean_absolute_difference_in_changes_between_members_as_percent_of_their_mean_size": 38.2}, "HSE06, relaxed against r²SCAN": {"on_each_member's_sign": {"agree": 3, "disagree": 0, "too_close_to_tell": 3}, "on_each_pair's_order": {"agree": 13, "disagree": 0, "too_close_to_tell": 2}, "mean_difference": 0.123, "mean_absolute_difference_as_percent_of_the_mean_size": 102.8, "mean_absolute_difference_in_changes_between_members_as_percent_of_their_mean_size": 10.9}}}, {"quantity": "the barrier of the lowest hop found at charge 0 (from H₂ to one H on metal and a hydroxyl), in eV", "methods_and_checks": ["Plane-wave PAW DFT, in periodic amorphous cells of about 72 metal atoms that a learned potential quenched and r²SCAN relaxed. r²SCAN found the structures, and the hybrids are single points there. DD-PBE0 has 1/ε∞ of exact exchange, and HISS is a double range-separated hybrid. \"HSE06, relaxed\" is no single point, but has each structure converged again in HSE06. At each charge DFT relaxed starting structures about the site, and for a full shell that stayed there a learned potential proposed more. The lowest form at the site was taken, which needn't be the lowest in the cell. Where hops were searched, it then settled, step by step, into any lower minimum that it reaches with its electrons kept, either over less than 0.2 eV or, if that minimum is no hop away, by a way no higher than its lowest hop. Values are for the settled form unless they say otherwise. Only intact H₂ was searched, and a split pair may lie lower. Its turning is treated as a harmonic vibration, which is crude in a wide void. A hop moves an O or H by over 1.5 Å to another site, or changes what an H is bonded to. It keeps any trapped electrons at every minimum and saddle on its way, and in r²SCAN has a barrier back of at least 0.15 eV. Its barrier is r²SCAN's highest saddle over the start, with no zero-point energy or correction for images. Where it has several, those within 0.1 eV of that one were tested too, and some lower ones, as where its prefactor is large. Its rate adds the waiting time over any of them that lengthens the wait by a quarter or more in some method. An untested one may still be the slowest. A rate is along that one way, and counts no time in any minimum but the start. A hop's end may fall further. A single hop may be undone, so these aren't the activation energies of diffusion. A hop is a site's lowest of its sort in r²SCAN, even where the defect would sooner ionise. A site has no value where none of that sort was converged, and may have none where its search suggests a lower one, so those that have one needn't be typical. Nor has it one in a method in which the hop is shallow, with a filled level at its start or a counted saddle over the conduction edge or within 0.3 eV of it. Against the RPA at the same structures, 36 barriers of defects with H were on average 12% lower in r²SCAN, and 7 to 8% in HSE06 and DD-PBE0, while HISS's scattered by 12%. For 24 of bare vacancies, the root mean square difference was 5% in HSE06 and DD-PBE0, 10% in r²SCAN and 14% in HISS. Converged again in cells eight times as large, in r²SCAN at the lower cutoff, 61 barriers moved by 0.10 eV (root mean square; 12% of their mean), and most where the defect rearranges the film widely. Nine more had saddles whose filled level lay over r²SCAN's conduction edge or within 0.3 eV of it, and at least four of those ionised. Even with their electrons kept at the defect, the nine fell by 25% on average (17% in HSE06 at those structures), and two by over 75%. We found no measured barrier or rate that is known to be this defect's, so these values are unchecked. Models of films' anneals and transistors' drift that were built on like calculations have missed their tests against measurements."], "members": [{"member": "cell 1, site 92", "r²SCAN": 0.33, "HSE06": 0.33, "DD-PBE0": 0.34, "HISS": 0.4, "HSE06, relaxed": 0.34}, {"member": "cell 2, site 75", "r²SCAN": 0.27, "HSE06": 0.29, "DD-PBE0": 0.3, "HISS": 0.39, "HSE06, relaxed": 0.29}, {"member": "cell 3, site 151", "r²SCAN": 0.68, "HSE06": 0.76, "DD-PBE0": 0.78, "HISS": 0.96, "HSE06, relaxed": 0.76}, {"member": "cell 4, site 113", "r²SCAN": 0.24, "HSE06": 0.28, "DD-PBE0": 0.3, "HISS": 0.39, "HSE06, relaxed": 0.28}, {"member": "cell 5, site 94", "r²SCAN": 0.42, "HSE06": 0.44, "DD-PBE0": 0.46, "HISS": 0.55, "HSE06, relaxed": 0.44}, {"member": "cell 6, site 115", "r²SCAN": 0.34, "HSE06": 0.32, "DD-PBE0": 0.33, "HISS": 0.38, "HSE06, relaxed": 0.32}], "agreement": {"margin": 0.05, "all methods": {"on_each_member's_sign": {"agree": 6, "disagree": 0}, "on_each_pair's_order": {"agree": 9, "disagree": 0, "too_close_to_tell": 6}}, "HSE06 against r²SCAN": {"on_each_member's_sign": {"agree": 6, "disagree": 0}, "on_each_pair's_order": {"agree": 9, "disagree": 0, "too_close_to_tell": 6}, "mean_difference": 0.0233, "mean_absolute_difference_as_percent_of_the_mean_size": 7.9, "mean_absolute_difference_in_changes_between_members_as_percent_of_their_mean_size": 23.3}, "DD-PBE0 against r²SCAN": {"on_each_member's_sign": {"agree": 6, "disagree": 0}, "on_each_pair's_order": {"agree": 9, "disagree": 0, "too_close_to_tell": 6}, "mean_difference": 0.0383, "mean_absolute_difference_as_percent_of_the_mean_size": 11.0, "mean_absolute_difference_in_changes_between_members_as_percent_of_their_mean_size": 26.7}, "HISS against r²SCAN": {"on_each_member's_sign": {"agree": 6, "disagree": 0}, "on_each_pair's_order": {"agree": 9, "disagree": 0, "too_close_to_tell": 6}, "mean_difference": 0.132, "mean_absolute_difference_as_percent_of_the_mean_size": 34.6, "mean_absolute_difference_in_changes_between_members_as_percent_of_their_mean_size": 54.5}, "HSE06, relaxed against r²SCAN": {"on_each_member's_sign": {"agree": 6, "disagree": 0}, "on_each_pair's_order": {"agree": 10, "disagree": 0, "too_close_to_tell": 5}, "mean_difference": 0.025, "mean_absolute_difference_as_percent_of_the_mean_size": 8.3, "mean_absolute_difference_in_changes_between_members_as_percent_of_their_mean_size": 22.2}}}, {"quantity": "the barrier of the lowest hop found at charge 0 (H₂ moves to another place), in eV", "methods_and_checks": ["Plane-wave PAW DFT, in periodic amorphous cells of about 72 metal atoms that a learned potential quenched and r²SCAN relaxed. r²SCAN found the structures, and the hybrids are single points there. DD-PBE0 has 1/ε∞ of exact exchange, and HISS is a double range-separated hybrid. \"HSE06, relaxed\" is no single point, but has each structure converged again in HSE06. At each charge DFT relaxed starting structures about the site, and for a full shell that stayed there a learned potential proposed more. The lowest form at the site was taken, which needn't be the lowest in the cell. Where hops were searched, it then settled, step by step, into any lower minimum that it reaches with its electrons kept, either over less than 0.2 eV or, if that minimum is no hop away, by a way no higher than its lowest hop. Values are for the settled form unless they say otherwise. Only intact H₂ was searched, and a split pair may lie lower. Its turning is treated as a harmonic vibration, which is crude in a wide void. A hop moves an O or H by over 1.5 Å to another site, or changes what an H is bonded to. It keeps any trapped electrons at every minimum and saddle on its way, and in r²SCAN has a barrier back of at least 0.15 eV. Its barrier is r²SCAN's highest saddle over the start, with no zero-point energy or correction for images. Where it has several, those within 0.1 eV of that one were tested too, and some lower ones, as where its prefactor is large. Its rate adds the waiting time over any of them that lengthens the wait by a quarter or more in some method. An untested one may still be the slowest. A rate is along that one way, and counts no time in any minimum but the start. A hop's end may fall further. A single hop may be undone, so these aren't the activation energies of diffusion. A hop is a site's lowest of its sort in r²SCAN, even where the defect would sooner ionise. A site has no value where none of that sort was converged, and may have none where its search suggests a lower one, so those that have one needn't be typical. Nor has it one in a method in which the hop is shallow, with a filled level at its start or a counted saddle over the conduction edge or within 0.3 eV of it. Against the RPA at the same structures, 36 barriers of defects with H were on average 12% lower in r²SCAN, and 7 to 8% in HSE06 and DD-PBE0, while HISS's scattered by 12%. For 24 of bare vacancies, the root mean square difference was 5% in HSE06 and DD-PBE0, 10% in r²SCAN and 14% in HISS. Converged again in cells eight times as large, in r²SCAN at the lower cutoff, 61 barriers moved by 0.10 eV (root mean square; 12% of their mean), and most where the defect rearranges the film widely. Nine more had saddles whose filled level lay over r²SCAN's conduction edge or within 0.3 eV of it, and at least four of those ionised. Even with their electrons kept at the defect, the nine fell by 25% on average (17% in HSE06 at those structures), and two by over 75%. We found no measured barrier or rate that is known to be this defect's, so these values are unchecked. Models of films' anneals and transistors' drift that were built on like calculations have missed their tests against measurements."], "members": [{"member": "cell 1, site 92", "r²SCAN": 0.97, "HSE06": 0.99, "DD-PBE0": 0.99, "HISS": 1.01, "HSE06, relaxed": 0.99}, {"member": "cell 2, site 75", "r²SCAN": 1.08, "HSE06": 1.06, "DD-PBE0": 1.07, "HISS": 1.12, "HSE06, relaxed": 1.05}, {"member": "cell 3, site 151", "r²SCAN": 0.94, "HSE06": 0.92, "DD-PBE0": 0.92, "HISS": 0.9, "HSE06, relaxed": 0.92}, {"member": "cell 4, site 113", "r²SCAN": 0.49, "HSE06": 0.46, "DD-PBE0": 0.46, "HISS": 0.47, "HSE06, relaxed": 0.46}, {"member": "cell 5, site 94", "r²SCAN": 0.73, "HSE06": 0.7, "DD-PBE0": 0.69, "HISS": 0.67, "HSE06, relaxed": 0.7}, {"member": "cell 6, site 115", "r²SCAN": 1.08, "HSE06": 1.1, "DD-PBE0": 1.1, "HISS": 1.17, "HSE06, relaxed": 1.09}], "agreement": {"margin": 0.05, "all methods": {"on_each_member's_sign": {"agree": 6, "disagree": 0}, "on_each_pair's_order": {"agree": 13, "disagree": 0, "too_close_to_tell": 2}}, "HSE06 against r²SCAN": {"on_each_member's_sign": {"agree": 6, "disagree": 0}, "on_each_pair's_order": {"agree": 13, "disagree": 0, "too_close_to_tell": 2}, "mean_difference": -0.01, "mean_absolute_difference_as_percent_of_the_mean_size": 2.6, "mean_absolute_difference_in_changes_between_members_as_percent_of_their_mean_size": 9.9}, "DD-PBE0 against r²SCAN": {"on_each_member's_sign": {"agree": 6, "disagree": 0}, "on_each_pair's_order": {"agree": 13, "disagree": 0, "too_close_to_tell": 2}, "mean_difference": -0.01, "mean_absolute_difference_as_percent_of_the_mean_size": 2.6, "mean_absolute_difference_in_changes_between_members_as_percent_of_their_mean_size": 11.4}, "HISS against r²SCAN": {"on_each_member's_sign": {"agree": 6, "disagree": 0}, "on_each_pair's_order": {"agree": 13, "disagree": 0, "too_close_to_tell": 2}, "mean_difference": 0.00833, "mean_absolute_difference_as_percent_of_the_mean_size": 5.5, "mean_absolute_difference_in_changes_between_members_as_percent_of_their_mean_size": 26.1}, "HSE06, relaxed against r²SCAN": {"on_each_member's_sign": {"agree": 6, "disagree": 0}, "on_each_pair's_order": {"agree": 13, "disagree": 0, "too_close_to_tell": 2}, "mean_difference": -0.0133, "mean_absolute_difference_as_percent_of_the_mean_size": 2.6, "mean_absolute_difference_in_changes_between_members_as_percent_of_their_mean_size": 9.4}}}]}